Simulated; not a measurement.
{"formula": "C12H8N2O4S", "space_group": "C2/c", "property": "effective masses", "method": {"name": "r²SCAN+rVV10 without spin–orbit coupling or phonons, as the bare bands' conductivity masses, averaged over each edge's carriers at 300 K", "program": "The DFT code and BoltzTraP2 26.3.1", "known_error": "We have no test on crystals of molecules or on bands as narrow as its electrons', whose masses depend strongly on the functional, and whose real carriers often hop as small polarons."}, "notes": ["A carrier's mass is the harmonic mean over directions.", "The distance to the next band is the least at one k-point, among the states within 0.1 eV of the edge.", "Coordinates of k are in the reciprocal axes of the conventional cell."], "caution": "The crystal's structure or ground state is in some doubt; see the notes after the results.", "values": {"electron_mass_mₑ": 3.3, "electron_masses_by_direction_mₑ": {"along [101]": 1.3, "at 25° from a": 14, "along b": 34}, "electron_density_of_states_mass_mₑ": 5.9, "effective_density_of_conduction_states_at_300_K_per_cm3": 3.6e+20, "conduction_bottom_at": "zone-boundary point k = (0, 1, 0)", "distance_to_the_next_conduction_band_eV": 0.0, "hole_mass_mₑ": 2.5, "hole_masses_by_direction_mₑ": {"at 8° from [101]": 1.3, "along b": 3.4, "at 18° from [10−1]": 6.8}, "hole_density_of_states_mass_mₑ": 2.5, "effective_density_of_valence_states_at_300_K_per_cm3": 1e+20, "valence_top_at": "zone-boundary point k = (0, 1, 0)", "distance_to_the_next_valence_band_eV": 0.1}, "structure": {"cell": {"a": 7.083, "b": 13.979, "c": 11.218, "beta": 99.36}, "sites": [["C", "8f", 0.0922, 0.1511, 0.0123], ["C", "8f", 0.153, 0.1777, 0.132], ["C", "8f", 0.1541, 0.465, 0.8421], ["C", "8f", 0.1563, 0.068, 0.9637], ["C", "8f", 0.2151, 0.4899, 0.963], ["C", "8f", 0.2219, 0.3814, 0.7948], ["H", "8f", 0.1011, 0.2431, 0.1667], ["H", "8f", 0.1073, 0.0504, 0.8699], ["H", "8f", 0.1615, 0.4456, 0.499], ["H", "8f", 0.1767, 0.362, 0.7011], ["O", "8f", 0.0734, 0.292, 0.5247], ["O", "8f", 0.13, 0.179, 0.6582], ["N", "8f", 0.0457, 0.2112, 0.5623], ["S", "4e", 0, 0.4559, 0.25]], "relaxed_in": "r²SCAN+rVV10", "starting_structure": "a measured one from the Crystallography Open Database"}, "ground_state": {"method": "r²SCAN+rVV10", "program": "dft", "energy_above_hull_meV_per_atom": 470, "magnetic_order": "none"}, "notes_on_the_results": {"notes": ["The remaining notes are on the crystal's structure and ground state.", "Its volume ends 7% smaller than in the measured structure from which it began. The calculation leaves out thermal and zero-point expansion.", "In our tests on crystals of molecules, so narrow a gap in r²SCAN+rVV10 was typically 25 to 40% narrower than HSE06's, which may itself be too narrow."]}, "run_times": {"this_property": ["r²SCAN+rVV10 single point with band energies, 5 runs (54 atoms, 24 k-points): from 14 s (bands at 38 k-points) to 29 s (bands at 320 k-points) on 16 vCPUs (AMD EPYC), summing to 1.9 min.", "BoltzTraP2, band interpolation and Boltzmann transport (54 atoms, 6 bands, 519 irreducible k-points): 5 s on 4 vCPUs (AMD EPYC).", "Together these used 31 vCPU-minutes."]}}